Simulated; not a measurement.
{"formula": "BaPtTeO6", "space_group": "P312", "property": "relaxed structure and formation energy", "method": {"name": "r²SCAN", "program": "dft", "known_error": "On oxides and halides in our tests, it missed measured formation enthalpies by 0.07 eV per atom and volumes by 1% on average. Its competing phases and elements may have used any of our builds. Put on one zero, their energies agreed within 0.13 meV per atom in nine of ten, but about one magnetic run in fifty ended in another state."}, "notes": ["A learned potential took the relaxation's first steps, and DFT finished it. No distortion of lower symmetry was looked for, except any that an order of spins or orbitals brings, so the crystal may be unstable against one.", "The values with spin–orbit coupling rest on a further run, with no atom moved. All the others leave it out.", "The hull is built from a list of measured and predicted phases of these elements, in the same method. Most of those were relaxed by a learned potential and then loosely by DFT, which in a few left the potential's cell as it was.", "In our tests the cohesive energies of 22 transition metals missed by 0.4 eV per atom on average, and a compound carries its elements' errors in proportion.", "The formation energy is relative to bcc Ba, fcc Pt, trigonal Te and O₂ molecules.", "Our list of phases has no other structure of this formula, so none was compared.", "In our tests on compounds of Rh, Ir, Pd, Pt or Au with oxygen or a halogen, the gap in r²SCAN was typically 30 to 50% narrower than HSE06's, which may itself be too wide.", "With spin–orbit coupling a gap in r²SCAN is usually too narrow, so it needn't be nearer the real one than the gap without."], "structure": {"cell": {"a": 5.255, "c": 5.831}, "sites": [["Ba", "1a", 0, 0, 0], ["Pt", "1d", "1/3", "2/3", 0.5], ["Te", "1f", "2/3", "1/3", 0.5], ["O", "6l", 0.3773, 0.01, 0.6865]], "relaxed_in": "r²SCAN", "before_relaxation": {"source": "a calculated one, made by putting other elements into a structure from the Materials Project or the Crystallography Open Database and relaxing it with the learned potential PET-OMat", "space_group": "P312", "cell": {"a": 5.325, "c": 5.873}, "sites": [["Ba", "1a", 0, 0, 0], ["Pt", "1d", "1/3", "2/3", 0.5], ["Te", "1f", "2/3", "1/3", 0.5], ["O", "6l", 0.3783, 0.0079, 0.6882]]}}, "values": {"formation_energy_eV_per_atom": -1.56, "energy_above_hull_meV_per_atom": 0, "cohesive_energy_eV_per_atom": 4.56, "band_gap_eV": 2.62, "gap_is_direct": false, "least_direct_gap_eV": 2.66, "density_g_per_cm3": 6.62, "volume_Å3_per_atom": 15.5, "magnetic_order": "none", "formation_energy_with_spin_orbit_eV_per_atom": -1.564, "band_gap_with_spin_orbit_eV": 2.47, "least_direct_gap_with_spin_orbit_eV": 2.47, "dimensions_of_bonding": 3, "is_polar": false, "nearest_neighbours_Å": {"Te–O": 1.95, "Pt–O": 2.02, "Ba–O": 2.68}, "neighbours": {"Ba": "6 O at 2.68 Å [BaO₆ octahedron, angles 79 to 103°]", "Pt": "6 O at 2.02 Å [PtO₆ octahedron, angles 79 to 95°]", "Te": "6 O at 1.95 Å [TeO₆ octahedron, angles 82 to 95°]", "O": "1 Te at 1.95 Å, 1 Pt at 2.02 Å (Te–O–Pt 100°) and 1 Ba at 2.68 Å"}, "lowest_mixture_of_other_formulas": [{"formula": "BaTeO4", "space_group": "Pbcn", "share_of_atoms": 0.667, "formation_energy_eV_per_atom": -1.948, "structure_is_from": "the Materials Project"}, {"formula": "PtO2", "space_group": "Pnnm", "share_of_atoms": 0.333, "formation_energy_eV_per_atom": -0.625, "structure_is_from": "the Materials Project"}], "energy_above_that_mixture_meV_per_atom": -53}, "notes_on_the_results": {"notes": ["Through its 6 O, Ba shares corners with 6 Pt and 6 Te. Through its 6 O, Pt shares edges with 3 Te, and corners with 6 Ba. Through its 6 O, Te shares edges with 3 Pt, and corners with 6 Ba.", "The relaxed crystal is itself among the listed phases, one from Alexandria.", "No moments survive from a start with parallel spins.", "The band gap is indirect, from M to a point near k = (0.33, 0.33, 0.05). The least direct gap lies at a point near k = (0.33, 0.33, 0.01). Here k is in the reciprocal axes of the conventional cell."]}, "run_times": {"relaxation_and_ground_state": ["The learned potential PET-MAD, first guess at the structure, which DFT may not use (9 atoms): 12 s on 4 vCPUs (Intel Xeon).", "r²SCAN single point, 3 runs (9 atoms): from 13 s (4×4×4 k-mesh) to 16 s (7×7×7 k-mesh) on 4 vCPUs (AMD EPYC), summing to 45 s.", "r²SCAN relaxation (9 atoms, 81 k-points, 5 steps): 17 s on 4 vCPUs (AMD EPYC).", "r²SCAN single point with band energies, 3 runs (9 atoms, 81 k-points): from 10 s (bands at 19 k-points) to 24 s (bands at 68 k-points) on 4 vCPUs (AMD EPYC), summing to 48 s.", "r²SCAN+SOC single point with band energies (9 atoms, 4×4×4 k-mesh, bands at 12 k-points): 28 s on 4 vCPUs (AMD EPYC).", "r²SCAN+SOC single point with band energies (9 atoms, 4×4×4 k-mesh, with a search for the band edges over many further k-points): 8 s on 16 vCPUs (AMD EPYC).", "Together these used 12 vCPU-minutes."]}}